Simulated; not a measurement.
{"formula": "NbFe2Ir", "space_group": "P4/mmm", "property": "altermagnetism and spin splitting", "method": {"name": "r²SCAN", "program": "The DFT code and BoltzTraP2 26.3.1", "known_error": "Its classing of a given order agreed with a second analysis for all 137 antiferromagnets in our tests, and r²SCAN overstated the largest splitting by 40% in the one metal that we set against photoemission (Yang et al., arXiv:2405.12575)."}, "notes": ["In the calculated order, spins are opposed in all of the Fe–Fe pairs at 2.74 Å and in none at 3.66 Å. The real crystal's pattern can be another.", "The remaining notes are on the crystal's structure and ground state.", "r²SCAN puts the magnetic metals Cr, Fe and Co too low in energy beside many of their compounds, so one that has been made can seem unstable, most of all where that element is among its competing phases.", "r²SCAN can give a metal moments that are too large, or that the real one lacks, and can choose the wrong order."], "structure": {"cell": {"a": 3.871, "c": 3.663}, "sites": [["Nb", "1a", 0, 0, 0], ["Fe", "2e", 0, 0.5, 0.5], ["Ir", "1c", 0.5, 0.5, 0]], "relaxed_in": "r²SCAN", "starting_structure": "a calculated one from the Alexandria database"}, "values": {"is_altermagnet": true, "largest_spin_moment_within_a_sphere_μB": 2.46, "wave_type": "d", "mean_splitting_in_the_top_1_eV_of_filled_states_eV": 0.324, "mean_splitting_in_the_bottom_1_eV_of_empty_states_eV": 0.28, "largest_splitting_in_those_filled_states_eV": 1.758, "largest_spin_polarisation_of_a_current_percent": 5, "is_clearly_below_other_sorts_of_order": null, "best_other_order_less_best_altermagnet_meV_per_magnetic_atom": 29}, "ground_state": {"method": "r²SCAN", "program": "dft", "energy_above_hull_meV_per_atom": 121, "magnetic_order": "antiferromagnetic"}, "notes_on_the_results": {"notes": ["It is an altermagnet, of d-wave type. No translation or inversion takes one spin's atoms to the other's, but a fourfold rotation does. So the two spins' bands are split, with a sign that changes across two surfaces through Γ. Of the orders that were searched, the best that isn't an altermagnet lies 29 meV per Fe higher. An order that alternates from cell to cell is no altermagnet. For each of the 5 distinct ways to double the cell, the one that is most like this order was also run, with no atom moved from this order's own relaxed structure. The lowest of those, which alternates across the (100) planes, lies 41 meV per Fe higher. The energy that is given for the best other order counts the lowest of the doubled cells too.", "The splittings leave out spin–orbit coupling, and are between each band and the same band of the other spin at its k-point. A mean splitting is over a mesh of 1,009 k-points that is skewed to keep off the planes where symmetry allows no splitting. The largest splitting found in the top 1 eV of the filled states is 1.76 eV, between −1.77 and −0.01 eV from the Fermi level, at X. Bands are paired in order of energy, which understates a splitting where they cross. By BoltzTraP2, at 300 K and with one relaxation time for both spins, a current is polarised by up to 5%, one way along [0 1 0] and the other way along [1 0 0]."]}, "run_times": {"this_property": ["r²SCAN single point with band energies (4 atoms, 3,744 k-points, bands at 504 k-points, spin-polarised): 19 s on 16 vCPUs (Intel Xeon).", "BoltzTraP2, band interpolation and Boltzmann transport for one spin (4 atoms, 6 bands, 588 irreducible k-points): 5 s on 16 vCPUs (Intel Xeon).", "r²SCAN single point, 6 runs (spin-polarised): from 13 s (4 atoms, 768 k-points) to 40 s (8 atoms, 384 k-points) on 4 vCPUs, summing to 2.6 min.", "Together these used 17 vCPU-minutes."]}}